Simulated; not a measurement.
{"formula": "Y3In2Al", "space_group": "Cmmm", "property": "electric field gradients and quadrupole couplings", "method": {"name": "r²SCAN", "program": "dft", "known_error": "In our tests on 74 crystals, 83 quadrupole couplings of various elements lay typically 10% from the measured ones, and within 25% four times in five, though small ones can be far off."}, "notes": ["The gradients are for atoms at rest. Vzz is the tensor's principal value of largest size. A coupling is the size of eQVzz/h, for the isotope's tabulated quadrupole moment Q (Stone, IAEA, INDC(NDS)-0833, 2021). A site's number counts its element's sites in the structure's order.", "Spin–orbit coupling is left out, which can move the gradients at and beside In. In our tests it moved some heavy elements' by next to nothing, and Bi's in Bi₂Se₃ by over half."], "caution": "Some of these results are doubtful; see the notes after them.", "structure": {"cell": {"a": 5.269, "b": 15.778, "c": 3.677}, "sites": [["Y", "2a", 0, 0, 0], ["Y", "4i", 0, 0.3387, 0], ["In", "4j", 0, 0.1694, 0.5], ["Al", "2c", 0.5, 0, 0.5]], "relaxed_in": "r²SCAN", "starting_structure": "a calculated one from the Alexandria database"}, "values": {"sites": {"Y1": {"Vzz_1e21_V_per_m2": 0.84, "asymmetry": 0.82}, "Y2": {"Vzz_1e21_V_per_m2": -0.58, "asymmetry": 0.62}, "In": {"Vzz_1e21_V_per_m2": -0.38, "asymmetry": 0.44, "isotope": "115In", "quadrupole_coupling_size_MHz": 7.16, "highest_NQR_line_MHz": 1.17}, "Al": {"Vzz_1e21_V_per_m2": -0.32, "asymmetry": 0.27, "Vzz_axis": "along b", "isotope": "27Al", "quadrupole_coupling_size_MHz": 1.12, "highest_NQR_line_MHz": 0.331}}}, "ground_state": {"method": "r²SCAN", "program": "dft", "energy_above_hull_meV_per_atom": 61, "magnetic_order": "none"}, "notes_on_the_results": {"notes": ["By Löwdin's projections, Al's p orbital along the axis of Vzz holds 0.78 electrons, and the two across it 0.77 each on average. These counts move charge from anions to cations, so they compare only between sites with like neighbours, and to about 0.03 electron. In our tests an imbalance of under 0.2 electron followed the gradient poorly.", "At Y1, Y2 and In, a coarser mesh of k-points may change the gradient by up to a quarter, or by 0.04 × 10²¹ V/m² where it is small.", "Where the asymmetry is near 1, Vzz's sign and axis say little."]}, "run_times": {"this_property": ["r²SCAN single point with electric field gradients (6 atoms, 2,688 k-points): 19 s on 16 vCPUs (Intel Xeon).", "r²SCAN single point with electric field gradients (6 atoms, 1,188 k-points): 31 s on 4 vCPUs (Intel Xeon).", "r²SCAN single point (6 atoms, 560 k-points): 20 s on 4 vCPUs (Intel Xeon).", "Together these used 8.5 vCPU-minutes."]}}